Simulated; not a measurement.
{"material": "I4₁/amd YSi₂(001) on I4/mcm Ni₂B(101)", "family": "joints between two conductors", "design": {"substrate": "Ni2B", "film": "YSi2", "fit": 1}, "method": "One abrupt interface between two stoichiometric slabs in vacuum, at 0 K, with the film strained to the substrate. Indices are on the axes of each space group's standard setting. Each crystal was relaxed beforehand in r²SCAN+rVV10 in VASP. The learned potential PET-MAD ranked its faces and endings, and with D3 chose the arrangement, and but for magnetic metals and some other magnets set the film's thinning and inner displacements and each slab's far face, which DFT holds as they are. r²SCAN+rVV10 in our DFT code (PAW, 480 eV, dipole correction) relaxed up to 6 Å on each side of the interface, and the same atoms of each slab alone, for up to three pairs of endings. The values are those of the pair with the highest work of separation less the cost of its two cuts, which is the potential's less what the bare slabs gain in DFT.", "check_against_measurements": {"summary": "The works were compared with published values for 30 pairs. The 6 pairs of solid elements, whose values rest on estimated surface energies, were 0.27 J/m² off (root mean square), but the 24 of a metal on a carbide, nitride or boride, mostly measured as liquid drops and then raised by 28% (the median by which the solid metals' calculated surface energies exceed their liquids' measured surface tensions), were 1.3 J/m² too high on average, and their differences hardly beat predicting none (1.15 against 1.26 J/m²). The work functions of 41 faces, nearly all of elements, were 0.31 eV off, and 0.11 eV too low on average. Works between other compounds, and the distance, are unchecked. About a fifth of the library was added after this comparison: most of its magnets, ordered alloys and semimetals, every crystal of over 24 atoms, and those with Pr, Nd or a noble gas.", "properties": {"work of separation": {"bar": "missed, with an error in a change of 1.18 J/m², against a bar of 0.45 and 1.44 for predicting no change", "least_change_taken_as_resolved": "1.45 J/m²"}, "contact potential": {"bar": "missed, with an error in a change of 0.41 eV, against a bar of 0.30 and 0.82 for predicting no change", "least_change_taken_as_resolved": "0.45 eV"}}}, "warnings": ["Nothing tests how far the two crystals would react in time, or whether this interface could be grown. Other faces, endings or oxygen contents can give very different values."], "caution": "Some of these results are doubtful; see the notes after them.", "substrate": {"formula": "Ni2B", "space_group": "I4/mcm", "lattice_lengths_A": [4.922, 4.922, 4.195], "face": "(101)", "cells_in_the_ending": 1, "outer_planes_before_relaxing": "NiB, Ni at 0.5 Å, NiB at 1.7 Å, Ni at 2.1 Å", "on_the_relaxed_bare_face": "each element's outermost atom lies at a depth of 0.0 Å for Ni and 0.3 Å for B", "bare_work_function_eV": 4.98}, "film": {"formula": "YSi2", "space_group": "I4_1/amd", "lattice_lengths_A": [3.953, 3.953, 14.593], "face": "(001)", "cells_in_the_ending": 1, "outer_planes_before_relaxing": "Si, Y at 1.2 Å, Si at 2.4 Å", "on_the_relaxed_bare_face": "each element's outermost atom lies at a depth of 0.0 Å for Si and 1.1 Å for Y", "note": "The lattice lengths are the unstrained crystal's, and the bare levels the strained film's.", "bare_work_function_eV": 4.53}, "fit": "4 cells of YSi₂(001) on 4 of Ni₂B(101), with [010] along [1-1-1], in 63.7 Å² and 132 atoms; the film is strained by +3.0% and −1.1% in the plane and −1.2% along its normal", "values": {"work_of_separation_J_per_m2": 4.39, "shortest_distance_across_A": 2.1, "contact_potential_eV": -0.45}, "standard_errors": {}, "definitions": {"work_of_separation_J_per_m2": "The energy to part the interface into two relaxed slabs, with the film still strained.", "shortest_distance_across_A": "The shortest distance between an atom of the substrate and one of the film.", "contact_potential_eV": "The film's work function less the substrate's, on the bare faces that join."}, "search": ["the learned potential PET-MAD, with D3's dispersion, relaxed 32 placings, and has a work of separation of 4.37 J/m² for this one", "Ni₂B ends, before relaxing and in one cell of its face, in NiB, Ni at 0.5 Å, NiB at 1.7 Å, Ni at 2.1 Å", "YSi₂ ends, before relaxing and in one cell of its face, in Si, Y at 1.2 Å, Si at 2.4 Å"], "other_endings": [], "bonding": "shortest distance across 2.10 Å (Si–B, the film's atom first); contacts within 1.17 times their covalent radii and 0.7 Å of both atoms' shortest: Si–B 4.7 per nm² at 2.10–2.17 Å, Si–Ni 31.4 per nm² at 2.21–2.52 Å, Y–Ni 3.1 per nm² at 2.82–2.96 Å, Y–B 1.6 per nm² at 2.88 Å", "structure": {"cell_A": [[4.064, 0.0, 0.0], [0.266, 15.668, 0.0], [0.0, 0.0, 38.4]], "symbols": "Ni B Ni Ni B Ni Ni B Ni Ni B Ni Ni B Ni Ni B Ni Ni B Ni Ni B Ni Ni B Ni Ni B Ni Ni B Ni Ni B Ni Ni B Ni Ni B Ni Ni B Ni Ni B Ni Ni B Ni Ni B Ni Ni B Ni Ni B Ni Ni B Ni Ni B Ni Ni B Ni Ni B Ni Ni B Ni Ni B Ni Ni B Ni Ni B Ni Si Y Si Si Y Si Si Y Si Si Y Si Si Y Si Si Y Si Si Y Si Si Y Si Si Y Si Si Y Si Si Y Si Si Y Si Si Y Si Si Y Si Si Y Si Si Y Si", "substrate_atoms": 84, "positions_from_the_learned_potential_A": [[1.99, 3.55, 7.13], [1.9, 1.46, 7.38], [3.97, 1.91, 7.53], [2.86, 0.1, 8.6], [0.81, 0.63, 8.87], [1.85, 2.43, 9.2], [3.85, 1.89, 10.25], [0.81, 3.71, 10.49], [1.77, 0.29, 10.75], [1.76, 2.38, 11.83], [3.79, 2.88, 12.09], [3.73, 0.79, 12.35], [1.66, 0.2, 13.43], [2.69, 2.05, 13.65], [0.66, 2.54, 13.94], [3.58, 0.71, 14.98], [1.5, 1.19, 15.28], [2.63, 3.02, 15.49], [0.58, 2.48, 16.78], [0.44, 0.45, 16.77], [2.48, 0.91, 17.1], [3.07, 7.47, 7.13], [2.98, 5.38, 7.38], [0.99, 5.82, 7.53], [3.94, 4.02, 8.6], [1.9, 4.55, 8.87], [2.94, 6.35, 9.2], [0.87, 5.8, 10.25], [1.9, 7.63, 10.49], [2.85, 4.21, 10.75], [2.84, 6.3, 11.83], [0.81, 6.8, 12.09], [0.75, 4.71, 12.35], [2.76, 4.15, 13.4], [3.8, 5.99, 13.66], [1.79, 6.51, 13.94], [0.67, 4.65, 14.92], [2.69, 5.15, 15.24], [3.85, 6.98, 15.52], [1.85, 6.42, 16.76], [1.62, 4.38, 16.68], [3.71, 4.79, 17.05], [4.16, 11.39, 7.13], [4.07, 9.29, 7.38], [2.08, 9.74, 7.53], [0.96, 7.93, 8.6], [2.98, 8.46, 8.87], [4.02, 10.27, 9.2], [1.95, 9.72, 10.25], [2.98, 11.55, 10.49], [3.93, 8.13, 10.75], [3.92, 10.21, 11.83], [1.89, 10.72, 12.09], [1.84, 8.62, 12.35], [3.86, 8.09, 13.42], [0.82, 9.89, 13.73], [2.87, 10.42, 13.96], [1.81, 8.58, 15.01], [3.83, 9.1, 15.32], [0.83, 10.88, 15.61], [2.94, 10.37, 17.03], [2.85, 8.32, 16.77], [0.87, 8.75, 17.2], [1.17, 15.3, 7.13], [1.09, 13.21, 7.38], [3.16, 13.66, 7.53], [2.04, 11.85, 8.6], [4.06, 12.38, 8.87], [1.04, 14.18, 9.2], [3.04, 13.64, 10.25], [4.06, 15.46, 10.49], [0.95, 12.04, 10.75], [0.94, 14.13, 11.83], [2.97, 14.63, 12.09], [2.92, 12.54, 12.35], [0.86, 11.97, 13.45], [1.87, 13.79, 13.71], [3.91, 14.29, 13.96], [2.81, 12.48, 15.05], [0.75, 12.97, 15.33], [1.78, 14.76, 15.59], [3.82, 14.29, 17.06], [3.81, 12.25, 16.8], [1.75, 12.7, 17.23], [3.22, 2.96, 31.27], [1.16, 1.01, 30.16], [3.22, 2.97, 28.98], [3.19, 1.01, 27.72], [1.19, 2.97, 26.56], [3.19, 1.01, 25.42], [1.16, 1.01, 24.25], [3.24, 2.96, 23.08], [1.24, 1.04, 21.92], [1.26, 2.97, 20.54], [3.36, 0.97, 19.75], [1.76, 14.77, 18.12], [3.42, 14.71, 31.27], [1.36, 12.76, 30.16], [3.42, 14.72, 28.98], [3.39, 12.76, 27.72], [1.39, 14.72, 26.56], [3.39, 12.76, 25.42], [1.36, 12.76, 24.25], [3.46, 14.71, 23.06], [1.38, 12.76, 21.89], [1.53, 14.72, 20.59], [3.45, 12.75, 19.59], [0.98, 10.77, 18.14], [3.36, 10.8, 31.27], [1.29, 8.84, 30.16], [3.36, 10.8, 28.98], [3.32, 8.84, 27.72], [1.32, 10.8, 26.56], [3.32, 8.84, 25.42], [1.29, 8.84, 24.25], [3.34, 10.8, 23.06], [1.22, 8.83, 21.92], [1.26, 10.8, 20.6], [3.16, 8.87, 19.65], [3.98, 6.83, 17.91], [3.29, 6.88, 31.27], [1.23, 4.93, 30.16], [3.29, 6.88, 28.98], [3.26, 4.92, 27.72], [1.26, 6.88, 26.56], [3.26, 4.93, 25.42], [1.22, 4.93, 24.25], [3.26, 6.9, 23.08], [1.2, 4.93, 21.95], [1.14, 6.89, 20.57], [3.2, 4.96, 19.89], [2.58, 2.99, 17.9]], "relaxed_positions_A": [[1.99, 3.55, 7.13], [1.9, 1.46, 7.38], [3.97, 1.91, 7.53], [2.86, 0.1, 8.6], [0.81, 0.63, 8.87], [1.85, 2.43, 9.2], [3.85, 1.89, 10.25], [0.81, 3.71, 10.49], [1.77, 0.29, 10.75], [1.76, 2.38, 11.83], [3.79, 2.88, 12.09], [3.73, 0.79, 12.35], [1.67, 0.2, 13.43], [2.69, 2.05, 13.65], [0.66, 2.54, 13.94], [3.6, 0.71, 14.99], [1.54, 1.21, 15.27], [2.64, 3.02, 15.5], [0.6, 2.5, 16.81], [0.46, 0.47, 16.78], [2.5, 0.92, 17.12], [3.07, 7.47, 7.13], [2.98, 5.38, 7.38], [0.99, 5.82, 7.53], [3.94, 4.02, 8.6], [1.9, 4.55, 8.87], [2.94, 6.35, 9.2], [0.87, 5.8, 10.25], [1.9, 7.63, 10.49], [2.85, 4.21, 10.75], [2.84, 6.3, 11.83], [0.81, 6.8, 12.09], [0.75, 4.71, 12.35], [2.76, 4.15, 13.4], [3.8, 6.0, 13.66], [1.78, 6.51, 13.94], [0.68, 4.65, 14.93], [2.69, 5.16, 15.24], [3.82, 6.98, 15.52], [1.81, 6.42, 16.79], [1.62, 4.39, 16.69], [3.71, 4.81, 17.05], [4.16, 11.39, 7.13], [4.07, 9.29, 7.38], [2.08, 9.74, 7.53], [0.96, 7.93, 8.6], [2.98, 8.46, 8.87], [4.02, 10.27, 9.2], [1.95, 9.72, 10.25], [2.98, 11.55, 10.49], [3.93, 8.13, 10.75], [3.92, 10.21, 11.83], [1.89, 10.72, 12.09], [1.84, 8.62, 12.35], [3.85, 8.09, 13.43], [0.83, 9.91, 13.71], [2.87, 10.42, 13.96], [1.8, 8.58, 15.02], [3.81, 9.11, 15.32], [0.81, 10.89, 15.61], [2.9, 10.37, 17.01], [2.81, 8.32, 16.79], [0.83, 8.75, 17.2], [1.17, 15.3, 7.13], [1.09, 13.21, 7.38], [3.16, 13.66, 7.53], [2.04, 11.85, 8.6], [4.06, 12.38, 8.87], [1.04, 14.18, 9.2], [3.04, 13.64, 10.25], [4.06, 15.46, 10.49], [0.95, 12.04, 10.75], [0.94, 14.13, 11.83], [2.97, 14.63, 12.09], [2.92, 12.54, 12.35], [0.86, 11.98, 13.45], [1.88, 13.8, 13.71], [3.92, 14.29, 13.96], [2.82, 12.48, 15.06], [0.76, 12.99, 15.33], [1.8, 14.78, 15.6], [3.83, 14.3, 17.07], [3.8, 12.25, 16.83], [1.76, 12.71, 17.23], [3.23, 2.94, 31.37], [1.17, 0.98, 30.26], [3.23, 2.94, 29.09], [3.2, 0.98, 27.83], [1.2, 2.94, 26.67], [3.2, 0.98, 25.53], [1.17, 0.98, 24.35], [3.24, 2.94, 23.19], [1.23, 0.99, 22.0], [1.23, 2.95, 20.67], [3.32, 0.97, 19.81], [1.77, 14.78, 18.12], [3.43, 14.69, 31.37], [1.37, 12.73, 30.26], [3.43, 14.69, 29.09], [3.4, 12.73, 27.83], [1.4, 14.69, 26.67], [3.4, 12.74, 25.53], [1.36, 12.73, 24.35], [3.46, 14.67, 23.17], [1.39, 12.75, 21.97], [1.49, 14.69, 20.62], [3.46, 12.74, 19.65], [0.93, 10.78, 18.11], [3.36, 10.77, 31.37], [1.3, 8.82, 30.26], [3.36, 10.77, 29.09], [3.33, 8.82, 27.83], [1.33, 10.77, 26.67], [3.33, 8.82, 25.53], [1.3, 8.82, 24.35], [3.36, 10.8, 23.17], [1.23, 8.84, 22.0], [1.29, 10.8, 20.64], [3.19, 8.87, 19.71], [3.92, 6.83, 17.92], [3.3, 6.85, 31.37], [1.23, 4.9, 30.26], [3.3, 6.86, 29.09], [3.26, 4.9, 27.83], [1.26, 6.86, 26.67], [3.26, 4.9, 25.53], [1.23, 4.9, 24.35], [3.27, 6.88, 23.19], [1.21, 4.92, 22.05], [1.19, 6.9, 20.67], [3.22, 4.93, 19.95], [2.62, 3.0, 17.91]], "largest_force_eV_per_A": 0.024}, "notes_on_the_results": {"warnings": ["The joined cell has rearranged, moving an atom of Si in YSi₂ by 1.5 Å, and another search could end elsewhere."]}, "run_times": ["structure search with the learned potential PET-MAD and D3 (132 atoms): 257 s on 16 vCPUs (AMD EPYC).", "r²SCAN+rVV10 relaxation of a slab in our DFT code, 3 runs (48 to 132 atoms): 55 to 357 s each on 16 vCPUs (AMD EPYC).", "r²SCAN+rVV10 single point of a slab in our DFT code, 3 runs (48 to 132 atoms): 32 to 192 s each on 16 vCPUs (AMD EPYC)."]}